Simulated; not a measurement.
{"formula": "K2UZrO6", "space_group": "Fm-3m", "property": "elastic stiffness", "method": {"name": "r²SCAN, from the stresses under strains of about 1% with the atoms relaxed, at 0 K", "program": "dft", "known_error": "In our tests of r²SCAN on semiconductors and insulators without moments, the bulk modulus was typically 6% from the measured one (167 crystals), and the shear modulus 4%, mostly too high (57)."}, "notes": ["The constants are the independent ones, in Voigt's notation.", "The first three moduli are a polycrystal's, as Hill's means of Reuss's and Voigt's bounds, and they give the sound speeds and the Debye temperature. The hydrostatic bulk modulus is a single crystal's, in the limit of zero pressure. The minimum conductivity is Cahill's estimate of what vibrations alone would carry in the same solid fully disordered, at high temperature, and isn't the crystal's.", "An elastically stable crystal can still have unstable vibrations.", "The values leave out spin–orbit coupling.", "The remaining notes are on the crystal's structure and ground state.", "Where empty 5f levels set the gap, that in r²SCAN can be far narrower than a hybrid functional's, and we haven't tested it against measurement.", "With spin–orbit coupling a gap in r²SCAN is usually too narrow, so it needn't be nearer the real one than the gap without."], "values": {"bulk_modulus_GPa": 152, "shear_modulus_GPa": 82.9, "young_modulus_GPa": 211, "poisson_ratio": 0.27, "elastically_stable": true, "elastic_constants_GPa": {"C11": 316, "C12": 70.6, "C44": 63.5}, "density_g_per_cm3": 5.68, "hydrostatic_bulk_modulus_GPa": 152, "bulk_modulus_bounds_GPa": [152, 152], "shear_modulus_bounds_GPa": [78.7, 87.1], "universal_anisotropy_index": 0.53, "bulk_over_shear_modulus": 1.84, "young_moduli_along_x_y_z_GPa": [290, 290, 290], "linear_compressibilities_along_x_y_z_per_TPa": [2.19, 2.19, 2.19], "longitudinal_sound_speed_km_per_s": 6.8, "transverse_sound_speed_km_per_s": 3.82, "mean_sound_speed_km_per_s": 4.25, "debye_temperature_K": 516, "minimum_lattice_thermal_conductivity_W_per_m_K": 1.3}, "structure": {"cell": {"a": 8.379}, "sites": [["K", "8c", 0.25, 0.25, 0.25], ["U", "4a", 0, 0, 0], ["Zr", "4b", 0.5, 0.5, 0.5], ["O", "24e", 0.249, 0, 0]], "relaxed_in": "r²SCAN", "starting_structure": "a calculated one from the Alexandria database"}, "ground_state": {"method": "r²SCAN", "program": "dft", "energy_above_hull_meV_per_atom": 0, "magnetic_order": "none"}, "run_times": {"this_property": ["r²SCAN relaxation in a fixed cell for the elastic constants, 2 runs (10 atoms, 5×5×5 k-mesh, 4 steps): 24 to 25 s each on 4 vCPUs (Intel Xeon)."]}}